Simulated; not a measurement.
{"formula": "Sr3AgBiO6", "space_group": "R-3c", "property": "electric field gradients and quadrupole couplings", "method": {"name": "r²SCAN", "program": "dft", "known_error": "In our tests on 74 crystals, 83 quadrupole couplings of various elements lay typically 10% from the measured ones, and within 25% four times in five, though small ones can be far off."}, "notes": ["The gradients are for atoms at rest. Vzz is the tensor's principal value of largest size. A coupling is the size of eQVzz/h, for the isotope's tabulated quadrupole moment Q (Stone, IAEA, INDC(NDS)-0833, 2021, and for Bi arXiv:2503.19488). The gradients are calculated with harder PAW data than usual, which can change the gradients at elements other than Bi by about a tenth.", "Spin–orbit coupling is left out, which can move the gradients at and beside Bi. In our tests it moved some heavy elements' by next to nothing, and Bi's in Bi₂Se₃ by over half.", "The remaining notes are on the crystal's structure and ground state.", "r²SCAN puts Cu's and Ag's filled d levels too high, so such a compound's gap is typically 0.8 to 1.5 eV too narrow, and can close."], "structure": {"cell": {"a": 9.912, "c": 12.046}, "sites": [["Ag", "6a", 0, 0, 0.25], ["Sr", "18e", 0.3471, 0, 0.25], ["Bi", "6b", 0, 0, 0], ["O", "36f", 0.0297, 0.1893, 0.4013]], "relaxed_in": "r²SCAN", "starting_structure": "a guess, made by putting other elements into another crystal's structure, and relaxing or resizing it with learned potentials"}, "values": {"sites": {"Ag": {"Vzz_1e21_V_per_m2": -6.31, "asymmetry": 0.0}, "Sr": {"Vzz_1e21_V_per_m2": -4.8, "asymmetry": 0.67, "isotope": "87Sr", "quadrupole_coupling_size_MHz": 35.4, "highest_NQR_line_MHz": 5.68}, "Bi": {"Vzz_1e21_V_per_m2": 4.45, "asymmetry": 0.0, "Vzz_axis": "along c", "isotope": "209Bi", "quadrupole_coupling_size_MHz": 45.4, "highest_NQR_line_MHz": 7.57}, "O": {"Vzz_1e21_V_per_m2": 7.67, "asymmetry": 0.44, "isotope": "17O", "quadrupole_coupling_size_MHz": 4.75, "highest_NQR_line_MHz": 1.38}}}, "ground_state": {"method": "r²SCAN", "program": "dft", "energy_above_hull_meV_per_atom": 3, "magnetic_order": "none"}, "notes_on_the_results": {"notes": ["By Löwdin's projections, Bi's p orbital along the axis of Vzz holds 0.61 electrons, and the two across it 0.59 each on average. These counts move charge from anions to cations, so they compare only between sites with like neighbours, and to about 0.03 electron. In our tests an imbalance of under 0.2 electron followed the gradient poorly."]}, "run_times": {"this_property": ["r²SCAN single point with electric field gradients (22 atoms, 108 k-points, 800 eV cutoff): 38 s on 4 vCPUs (AMD EPYC).", "r²SCAN single point (22 atoms, 108 k-points): 23 s on 4 vCPUs (AMD EPYC).", "Together these used 4.1 vCPU-minutes."]}}